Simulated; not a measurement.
{"formula": "K2AgI4", "space_group": "P2_1/m", "property": "relaxed structure and formation energy", "method": {"name": "r²SCAN+rVV10", "program": "dft"}, "notes": ["A learned potential took the relaxation's first steps, and DFT finished it. No distortion of lower symmetry was looked for, except any that an order of spins or orbitals brings, so the crystal may be unstable against one.", "The values with spin–orbit coupling rest on a further run, with no atom moved. All the others leave it out.", "The hull is built from a list of measured and predicted phases of these elements, in the same method. Most of those were relaxed by a learned potential and then loosely by DFT, which in a few left the potential's cell as it was.", "In our tests the cohesive energies of 22 transition metals missed by 0.4 eV per atom on average, and a compound carries its elements' errors in proportion.", "The states at the Fermi level are averaged over about 0.1 eV.", "A label such as K1 counts that element's sites, in the structure's order.", "The formation energy is relative to bcc K, fcc Ag and solid I₂.", "Our list of phases has no other structure of this formula, so none was compared."], "caution": "Some of these results are doubtful; see the notes after them.", "values": {"formation_energy_eV_per_atom": -1.015, "energy_above_hull_meV_per_atom": 36, "cohesive_energy_eV_per_atom": 2.56, "band_gap_eV": 0.0, "states_at_fermi_level_per_eV_per_atom": 0.09, "unenhanced_sommerfeld_coefficient_mJ_per_K2_per_mol_of_atoms": 0.22, "density_g_per_cm3": 4.32, "volume_Å3_per_atom": 38.12, "magnetic_order": "none", "formation_energy_with_spin_orbit_eV_per_atom": -1.006, "band_gap_with_spin_orbit_eV": 0.0, "states_at_fermi_level_with_spin_orbit_per_eV_per_atom": 0.1, "dimensions_of_bonding": 3, "is_polar": false, "nearest_neighbours_Å": {"Ag–I": 2.75, "K–I": 3.49}, "neighbours": {"K1": "8 I at 3.49 to 3.75 Å", "K2": "8 I at 3.55 to 3.72 Å and 1 Ag at 3.60 Å", "Ag": "4 I (2 at 2.75 and 2 at 2.90 Å) [AgI₄, with angles of 72, 108, 109 and 133°]", "I1": "1 Ag at 2.75 Å and 4 K (1 at 3.49, 1 at 3.55 and 2 at 3.56 Å)", "I2": "1 Ag at 2.75 Å and 4 K (1 at 3.51, 2 at 3.53 and 1 at 3.56 Å)", "I3": "1 Ag at 2.90 Å, 2 I at 3.25 and 3.43 Å and 4 K at 3.65 to 3.75 Å"}, "lowest_mixture_of_other_formulas": [{"formula": "K2AgI3", "space_group": "Pnma", "share_of_atoms": 0.643, "formation_energy_eV_per_atom": -1.221, "structure_is_from": "the Materials Project"}, {"formula": "KI3", "space_group": "Pnma", "share_of_atoms": 0.286, "formation_energy_eV_per_atom": -0.867, "structure_is_by_analogy": true}, {"formula": "AgI", "space_group": "P6_3mc", "share_of_atoms": 0.071, "formation_energy_eV_per_atom": -0.269, "structure_is_from": "the Materials Project"}], "energy_above_that_mixture_meV_per_atom": 36}, "structure": {"cell": {"a": 8.38, "b": 6.675, "c": 9.998, "beta": 107.41}, "sites": [["K", "2e", 0.2288, 0.25, 0.4337], ["K", "2e", 0.2338, 0.25, 0.9323], ["Ag", "2e", 0.7831, 0.25, 0.8217], ["I", "2e", 0.9225, 0.25, 0.1076], ["I", "2e", 0.9168, 0.25, 0.6023], ["I", "4f", 0.4898, 0.5066, 0.7474]], "relaxed_in": "r²SCAN+rVV10", "before_relaxation": {"source": "a calculated one from the Alexandria database", "space_group": "P2_1/m", "cell": {"a": 8.767, "b": 6.749, "c": 10.403, "beta": 107.22}, "sites": [["K", "2e", 0.2124, 0.25, 0.4294], ["K", "2e", 0.2297, 0.25, 0.9325], ["Ag", "2e", 0.7726, 0.25, 0.8176], ["I", "2e", 0.913, 0.25, 0.0947], ["I", "2e", 0.9221, 0.25, 0.6153], ["I", "4f", 0.4917, 0.5066, 0.7426]]}}, "notes_on_the_results": {"notes": ["The relaxed crystal is itself among the listed phases, one from Alexandria.", "No lower state came from starting with parallel or opposed spins.", "Its electrons could fill whole bands, but these overlap the next by at least 1.76 eV.", "By the formula's charges, there are holes on its Ag or its anions, which r²SCAN+rVV10 may spread too far. So the real crystal may have moments or a gap, as most other salts with such holes do in our calculations."], "on_the_method": {"known_error": "On compounds with a large volume per atom in our tests, it missed measured formation enthalpies by 0.06 eV per atom and volumes by 1.7% on average. Its competing phases and elements may have used any of our builds. Put on one zero, their energies agreed within 0.13 meV per atom in nine of ten, but about one magnetic run in fifty ended in another state."}}, "run_times": {"relaxation_and_ground_state": ["The learned potential PET-MAD, first guess at the structure, which DFT may not use (14 atoms): 8 s on 4 vCPUs (AMD EPYC).", "r²SCAN+rVV10 single point, 3 runs (14 atoms): from 17 s (36 k-points, light settings) to 25 s (18 k-points, spin-polarised) on 4 vCPUs (Intel Xeon), summing to 62 s.", "r²SCAN+rVV10 single point, 9 runs (light settings): from 6 s (14 atoms, 50 k-points) to 25 s (28 atoms, 25 k-points, spin-polarised) on 16 vCPUs, summing to 2.3 min.", "r²SCAN+rVV10 relaxation, 2 runs (14 atoms): 35 s (72 k-points, 8 steps) and 41 s (160 k-points, 5 steps) on 16 vCPUs (Intel Xeon).", "r²SCAN+rVV10 single point with band energies (14 atoms, 90 k-points, bands at 152 k-points): 36 s on 16 vCPUs (Intel Xeon).", "r²SCAN+rVV10 single point with density of states (14 atoms, 50 k-points, 400-point k-mesh for the density of states): 20 s on 16 vCPUs (Intel Xeon).", "r²SCAN+rVV10+SOC single point with density of states (14 atoms, 50 k-points, 400-point k-mesh for the density of states): 2.1 min on 16 vCPUs (Intel Xeon).", "Together these used 1.9 vCPU-hours."]}}